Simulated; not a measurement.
{"formula": "SrY12Co6", "space_group": "Im-3", "property": "relaxed structure and formation energy", "method": {"name": "r²SCAN", "program": "dft", "known_error": "On magnetic metals in our tests, it missed measured formation enthalpies by 0.08 eV per atom and volumes by 2% on average. Its competing phases and elements may have used any of our builds. Put on one zero, their energies agreed within 0.13 meV per atom in nine of ten, but about one magnetic run in fifty ended in another state."}, "notes": ["A learned potential took the relaxation's first steps, and DFT finished it. No distortion of lower symmetry was looked for, except any that an order of spins or orbitals brings, so the crystal may be unstable against one.", "The hull is built from a list of measured and predicted phases of these elements, in the same method. Most of those were relaxed by a learned potential and then loosely by DFT, which in a few left the potential's cell as it was.", "In our tests the cohesive energies of 22 transition metals missed by 0.4 eV per atom on average, and a compound carries its elements' errors in proportion.", "The states at the Fermi level are averaged over about 0.1 eV.", "Our list of phases has no other structure of this formula, so none was compared.", "r²SCAN puts the magnetic metals Cr, Fe and Co too low in energy beside many of their compounds, so one that has been made can seem unstable, most of all where that element is among its competing phases. In our tests, the formation energies of CoSb, Co₂P, Zr₂Co, HfCo₂, FeGe, FeSi and Cr₃Si lay about 0.1 to 0.2 eV per atom above measured ones, but those of Pt's alloys with Cr or Fe (CrPt₃, FePt, FePt₃ and Fe₃Pt) lay about as far below.", "r²SCAN can give a metal moments that are too large, or that the real one lacks, and can choose the wrong order."], "structure": {"cell": {"a": 9.965}, "sites": [["Y", "24g", 0, 0.1943, 0.3154], ["Sr", "2a", 0, 0, 0], ["Co", "12e", 0.1094, 0, 0.5]], "relaxed_in": "r²SCAN", "before_relaxation": {"source": "a guess, made by putting other elements into a known structure and scaling its cell", "space_group": "Im-3", "cell": {"a": 9.916}, "sites": [["Y", "24g", 0, 0.1946, 0.3049], ["Sr", "2a", 0, 0, 0], ["Co", "12e", 0.112, 0, 0.5]]}}, "values": {"formation_energy_eV_per_atom": 0.012, "energy_above_hull_meV_per_atom": 85, "cohesive_energy_eV_per_atom": 4.18, "band_gap_eV": 0.0, "states_at_fermi_level_per_eV_per_atom": 0.59, "unenhanced_sommerfeld_coefficient_mJ_per_K2_per_mol_of_atoms": 1.38, "density_g_per_cm3": 5.06, "volume_Å3_per_atom": 26.04, "magnetic_order": "ferromagnetic", "kind_of_order_is_decided_in_this_method": true, "net_moment_μB_per_formula_unit": 1.58, "dimensions_of_bonding": 3, "is_polar": false, "nearest_neighbours_Å": {"Co–Co": 2.18, "Y–Co": 2.69, "Sr–Y": 3.69}, "neighbours": {"Y": "3 Co (1 at 2.69 and 2 at 2.89 Å), 5 Y (4 at 3.56 and 1 at 3.68 Å) and 1 Sr at 3.69 Å [1 more Co at 3.67 Å]", "Sr": "12 Y at 3.69 Å [icosahedron]", "Co": "1 Co at 2.18 Å and 6 Y (2 at 2.69 and 4 at 2.89 Å)"}, "lowest_mixture_of_other_formulas": [{"formula": "YCo", "space_group": "R-3m", "share_of_atoms": 0.632, "formation_energy_eV_per_atom": -0.116, "structure_is_from": "the Materials Project"}, {"formula": "Y", "share_of_atoms": 0.316}, {"formula": "Sr", "share_of_atoms": 0.053}], "energy_above_that_mixture_meV_per_atom": 85}, "notes_on_the_results": {"notes": ["The formation energy is relative to fcc Sr (ferromagnetic in r²SCAN, unlike the real metal; the moments lower that metal by about 8 meV per Sr atom), hcp Y (ferromagnetic in r²SCAN, unlike the real metal; the moments lower that metal by about 40 meV per Y atom) and ferromagnetic fcc Co (lower in r²SCAN than its usual form)."]}, "run_times": {"relaxation_and_ground_state": ["The learned potential PET-OMat, first guess at the structure, which DFT may not use (19 atoms): 8 s on 4 vCPUs (Intel Xeon).", "r²SCAN single point, 3 runs (19 atoms): from 20 s (4×4×4 k-mesh, spin-polarised, light settings) to 67 s (3×3×3 k-mesh, spin-polarised) on 4 vCPUs (Intel Xeon), summing to 1.9 min.", "r²SCAN single point, 6 runs (spin-polarised): from 16 s (38 atoms, 32 k-points, light settings) to 2.9 min (38 atoms, 108 k-points) on 16 vCPUs (Intel Xeon), summing to 5.8 min.", "r²SCAN relaxation, 2 runs (spin-polarised): 81 s (38 atoms, 54 k-points, 4 steps) and 83 s (19 atoms, 5×5×5 k-mesh, 5 steps) on 16 vCPUs (Intel Xeon).", "r²SCAN single point (19 atoms, 4×4×4 k-mesh, spin-polarised, light settings): 4.3 min on 16 vCPUs (Intel Xeon).", "r²SCAN single point with band energies (19 atoms, 6×6×6 k-mesh, bands at 35 k-points, spin-polarised): 58 s on 16 vCPUs (Intel Xeon).", "Together these used 3.8 vCPU-hours."]}}